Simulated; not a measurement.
{"formula": "CaS", "space_group": "Fm-3m", "property": "relaxed structure and ground state", "method": {"name": "r²SCANh", "program": "dft", "in_general": "The crystal is relaxed with density functional theory in a plane-wave PAW code, using r²SCANh, a hybrid of r²SCAN with a tenth of exact exchange, with spin. DFT starts from a learned potential's guess (PET-MAD or PET-OMat) where that lies near the starting structure, and from the starting structure too where the guess goes far. A few collinear magnetic orders are tried wherever a moment survives, and the relaxation keeps the starting symmetry unless such an order lowers it. All this is at 0 K, for perfectly ordered crystals, without zero-point energy, spin–orbit coupling, a Hubbard U or long-range dispersion forces. Here r²SCAN relaxes each crystal first and searches its magnetic orders. r²SCANh then relaxes it again on a coarser k-mesh, and its energy is corrected to the usual mesh by the change that r²SCAN shows between the two. That leaves an error of about 2 meV per atom in an insulator, and up to 20 in a metal. Where both functionals give a crystal no moments and a gap of over 0.15 eV, and r²SCAN shows that the coarser mesh displaces its structure, that is corrected in the same way."}, "values": {"volume_Å3_per_atom": 23.1, "density_g_per_cm3": 2.59, "formation_energy_eV_per_atom": -2.492, "band_gap_eV": 3.43, "least_direct_gap_eV": 4.3, "magnetic_order": "none"}, "structure": {"cell": {"a": 5.696}, "sites": [["Ca", "4a", 0, 0, 0], ["S", "4b", 0.5, 0.5, 0.5]], "relaxed_in": "r²SCANh", "starting_structure": "a measured one from the Crystallography Open Database", "before_relaxation": {"space_group": "Fm-3m", "cell": {"a": 5.69}, "sites": [["Ca", "4a", 0, 0, 0], ["S", "4b", 0.5, 0.5, 0.5]]}}, "measured": ["Measured at an unlisted temperature: a = 5.690 Å (Wyckoff, Crystal Structures, volume 1, 1963; COD 9008606). The relaxed volume is 0.3% larger."], "notes_on_the_results": {"notes": ["Relaxed CaS: space group Fm-3m, 2 atoms in the primitive cell, 23.10 Å³ per atom, 2.59 g/cm³", "Neighbours: Ca has 6 S at 2.85 Å [CaS₆ octahedron]. S has 6 Ca at 2.85 Å.", "Formation energy: −2.492 eV per atom, from fcc Ca (space group Fm-3m) and orthorhombic S₈ (space group Fddd).", "Magnetism: no moments.", "r²SCAN had relaxed the crystal to 23.10 Å³ per atom.", "Band gap (r²SCANh): 3.43 eV, indirect, from Γ to X. The least direct gap is 4.30 eV, at X. On this structure r²SCAN's gap is 2.80 eV, and its least direct gap is 3.63 eV."]}, "run_times": {"this_calculation": ["r²SCAN single point, 3 runs (2 atoms): from 1 s (9×9×9 k-mesh) to 2 s (6×6×6 k-mesh, spin-polarised) on 4 vCPUs, summing to 4 s.", "r²SCAN relaxation (2 atoms, 6×6×6 k-mesh, 4 steps): 2 s on 4 vCPUs (Intel Xeon 6975P-C).", "r²SCANh relaxation (2 atoms, 5×5×5 k-mesh, 2 steps): 4 s on 16 vCPUs (AMD EPYC).", "r²SCAN single point with band energies, 2 runs (2 atoms, 6×6×6 k-mesh): 1 s (bands at 52 k-points) and 2 s (bands at 5 k-points) on 4 vCPUs (Intel Xeon).", "r²SCANh single point (2 atoms, 6×6×6 k-mesh): 3 s on 16 vCPUs (Intel Xeon).", "Together these used 2.5 vCPU-minutes."]}}